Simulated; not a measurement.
{"formula": "Mo3Si", "space_group": "Pm-3n", "property": "the elastic constants, and the bulk, shear and Young's moduli, in a hybrid", "method": {"name": "small strains in a hybrid, starting from the crystal as relaxed in r²SCAN0", "program": "dft", "run_in": "r²SCAN0", "as_run": ["The DFT code strained the relaxed crystal in r²SCAN0. Its stresses are corrected for a coarse k-mesh by runs of r²SCAN. r²SCAN has next to no gap there, so that correction is rough. With unscreened exchange a metal's shear constants may be further off."], "in_general": "The crystal is strained slightly along each independent direction, in the hybrid that relaxed it and its own magnetic order. Each cell's atoms are relaxed on a coarse k-mesh, and r²SCAN's change of stress on a fine one corrects for that, except in a magnetic or correlated insulator, or where a strain nearly closes r²SCAN's gap. The moduli are Hill's means at 0 K. The DFT code relaxes the crystal and each strained cell's atoms, and gives the stresses. Our own scripts combine them and fit the constants.", "caveats": ["Those differ slightly, which adds to the error of any difference between the runs, and can by itself fail a check."]}, "caution": "Some of these results are doubtful; see the notes after them.", "structure": {"cell": {"a": 4.844}, "sites": [["Mo", "6c", 0.25, 0, 0.5], ["Si", "2a", 0, 0, 0]], "relaxed_in": "r²SCAN0", "starting_structure": "a measured one from the Crystallography Open Database"}, "values": {"bulk_modulus_in_GPa": 287, "shear_modulus_in_GPa": 159, "Young's_modulus_in_GPa": 402}, "notes_on_the_results": {"notes": ["The DFT code strained the relaxed crystal in r²SCAN0. Its stresses are corrected for a coarse k-mesh by runs of r²SCAN. r²SCAN has next to no gap there, so that correction is rough. With unscreened exchange a metal's shear constants may be further off.", "Elastic constants in GPa (atoms relaxed under strains of about 2%): C₁₁ = 551, C₁₂ = 155, C₄₄ = 137.", "A polycrystal, by Hill's mean: bulk modulus 287 GPa, shear modulus 159 GPa, Young's modulus 402 GPa, Poisson's ratio 0.27.", "With 128 k-points on the coarse mesh in place of 125, the bulk and shear moduli are 298 and 163 GPa, and single strains' stiffnesses move by up to 4%.", "Held at the hybrid's lattice and not its own, and with its atoms relaxed, r²SCAN gives a bulk modulus of 295 GPa and a shear modulus of 151 GPa."], "on_the_method": {"caveats": ["With 128 k-points on the coarse mesh in place of 125, the bulk and shear moduli are 298 and 163 GPa, and single strains' stiffnesses move by up to 4%."]}}, "run_times": {"this_calculation": ["r²SCAN relaxation in a fixed cell for the elastic constants, 3 runs (8 atoms, 14×14×14 k-mesh): from 9 s (1 step) to 66 s (4 steps) on 16 vCPUs, summing to 2.1 min.", "r²SCAN0 relaxation in a fixed cell for the elastic constants, 2 runs (8 atoms, 5×5×5 k-mesh): 2.8 min (5 steps) and 3.3 min (6 steps) on 16 vCPUs.", "r²SCAN single point for the elastic constants, 4 runs (8 atoms): from 6 s (5×5×5 k-mesh) to 7 s (128 k-points) on 4 vCPUs (Intel Xeon), summing to 25 s.", "r²SCAN single point for the elastic constants, 2 runs (8 atoms, 14×14×14 k-mesh): 10 to 19 s each on 16 vCPUs.", "r²SCAN0 single point for the elastic constants, 2 runs (8 atoms, 128 k-points): 37 to 38 s each on 16 vCPUs (Intel Xeon).", "Together these used 2.7 vCPU-hours."]}}